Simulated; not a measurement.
{"formula": "KMgAsTe3", "space_group": "P2_1/m", "property": "relaxed structure and formation energy", "method": {"name": "r²SCAN+rVV10", "program": "dft"}, "notes": ["A learned potential took the relaxation's first steps, and DFT finished it. No distortion of lower symmetry was looked for, except any that an order of spins or orbitals brings, so the crystal may be unstable against one.", "The values with spin–orbit coupling rest on a further run, with no atom moved. All the others leave it out.", "The hull is built from a list of measured and predicted phases of these elements, in the same method. Most of those were relaxed by a learned potential and then loosely by DFT, which in a few left the potential's cell as it was.", "A label such as Te1 counts that element's sites, in the structure's order.", "The formation energy is relative to bcc K, hcp Mg, grey As and trigonal Te.", "Our list of phases has no other structure of this formula, so none was compared.", "Without spin–orbit coupling, a narrow gap in r²SCAN+rVV10 of a compound of Sb, Te, Hg or Tl can be too wide as well as too narrow."], "values": {"formation_energy_eV_per_atom": -0.666, "energy_above_hull_meV_per_atom": 43, "cohesive_energy_eV_per_atom": 2.88, "band_gap_eV": 1.11, "gap_is_direct": false, "least_direct_gap_eV": 1.44, "density_g_per_cm3": 4.35, "volume_Å3_per_atom": 33.14, "magnetic_order": "none", "formation_energy_with_spin_orbit_eV_per_atom": -0.66, "band_gap_with_spin_orbit_eV": 1.03, "least_direct_gap_with_spin_orbit_eV": 1.21, "dimensions_of_bonding": 3, "is_polar": false, "nearest_neighbours_Å": {"As–Te": 2.63, "Mg–Te": 2.78, "K–Te": 3.56}, "neighbours": {"K": "7 Te at 3.56 to 3.71 Å", "Mg": "4 Te (2 at 2.78, 1 at 2.79 and 1 at 2.86 Å) [MgTe₄ tetrahedron, angles 103 to 115°]", "As": "5 Te (1 at 2.63, 2 at 2.92 and 2 at 2.98 Å)", "Te1": "1 Mg at 2.79 Å, 2 As at 2.92 Å and 3 K (1 at 3.61 and 2 at 3.71 Å)", "Te2": "3 As (1 at 2.63 and 2 at 2.98 Å) and 2 K at 3.56 Å", "Te3": "3 Mg (2 at 2.78 and 1 at 2.86 Å) and 2 K at 3.60 Å"}, "shortest_distances_of_other_pairs_Å": {"Mg–Mg": 3.33}, "lowest_mixture_of_other_formulas": [{"formula": "MgTe2", "space_group": "Pa-3", "share_of_atoms": 0.35, "formation_energy_eV_per_atom": -0.716, "structure_is_from": "the Materials Project"}, {"formula": "K2Te3", "space_group": "Pnma", "share_of_atoms": 0.333, "formation_energy_eV_per_atom": -0.858, "structure_is_from": "the Materials Project"}, {"formula": "As", "share_of_atoms": 0.167}, {"formula": "K2Mg3Te4", "space_group": "Pnma", "share_of_atoms": 0.15, "formation_energy_eV_per_atom": -1.15, "structure_is_by_analogy": true}], "energy_above_that_mixture_meV_per_atom": 43}, "structure": {"cell": {"a": 9.231, "b": 4.341, "c": 10.432, "beta": 108}, "sites": [["K", "2e", 0.2176, 0.25, 0.254], ["Mg", "2e", 0.0919, 0.25, 0.6179], ["As", "2e", 0.6711, 0.25, 0.1139], ["Te", "2e", 0.1189, 0.25, 0.8913], ["Te", "2e", 0.5353, 0.25, 0.8517], ["Te", "2e", 0.7753, 0.25, 0.4686]], "relaxed_in": "r²SCAN+rVV10", "before_relaxation": {"source": "a calculated one from the Alexandria database", "space_group": "P2_1/m", "cell": {"a": 9.582, "b": 4.376, "c": 10.569, "beta": 108.43}, "sites": [["K", "2e", 0.2129, 0.25, 0.2492], ["Mg", "2e", 0.0902, 0.25, 0.6157], ["As", "2e", 0.6673, 0.25, 0.1162], ["Te", "2e", 0.1284, 0.25, 0.8899], ["Te", "2e", 0.5329, 0.25, 0.853], ["Te", "2e", 0.781, 0.25, 0.4702]]}}, "notes_on_the_results": {"notes": ["Through its 2 As, Te1 shares an edge with 1 Te, and corners with 6 Te (Te–As–Te 95 to 174°). Through its 3 As, Te2 shares edges with 3 Te, and corners with 6 Te (Te–As–Te 93 to 174°). That count leaves out K and Mg.", "No moments survive from a start with parallel spins.", "The band gap is indirect, from a point near k = (0, 0.2, 0.5) to the zone-boundary point k = (0.5, 0, 0). The least direct gap lies at the zone-boundary point k = (0.5, 0, 0). Here k is in the reciprocal axes of the conventional cell."], "on_the_method": {"known_error": "On compounds with a large volume per atom in our tests, it missed measured formation enthalpies by 0.06 eV per atom and volumes by 1.7% on average. Its competing phases and elements may have used any of our builds. Put on one zero, their energies agreed within 0.13 meV per atom in nine of ten, but about one magnetic run in fifty ended in another state."}}, "run_times": {"relaxation_and_ground_state": ["The learned potential PET-MAD, first guess at the structure, which DFT may not use (12 atoms): 12 s on 4 vCPUs (Intel Xeon).", "r²SCAN+rVV10 single point, 2 runs (12 atoms): 9 s (18 k-points) and 16 s (24 k-points, spin-polarised) on 4 vCPUs (Intel Xeon).", "r²SCAN+rVV10 single point (12 atoms, 100 k-points): 6 s on 16 vCPUs (AMD EPYC).", "r²SCAN+rVV10 relaxation (12 atoms, 24 k-points, 7 steps): 10 s on 16 vCPUs (Intel Xeon).", "r²SCAN+rVV10 single point with band energies, 2 runs (12 atoms, 24 k-points): 10 s (bands at 27 k-points) and 13 s (bands at 70 k-points) on 16 vCPUs (Intel Xeon).", "r²SCAN+rVV10+SOC single point with band energies (12 atoms, 18 k-points, bands at 13 k-points): 11 s on 16 vCPUs (Intel Xeon).", "Together these used 16 vCPU-minutes."]}}